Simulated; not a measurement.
{"formula": "La2Co3Si5", "space_group": "Ibam", "property": "Bader charges", "method": {"name": "r²SCAN, with Bader's analysis of the density", "program": "our DFT code", "known_error": "In our tests on over 100 crystals, our DFT code's and VASP's mean charges of an element differed by 0.01 e in the median, and by about 0.3 e at most, in perchlorates, where our DFT code's match a calculation with all the electrons."}, "notes": ["Sites are numbered by element in the order of the structure's list, and are given only where an element's atoms differ by 0.05 e or more.", "A Bader charge is not an oxidation state: in a salt it's usually smaller, and in an alloy it also counts how the atoms share the space.", "Our own script averages the atoms' charges, and gives any maximum of the density on a bond between two like atoms of a non-metal or metalloid to those atoms.", "Electrons between the atoms, as in an electride, count as an atom's unless the density has a maximum there.", "The remaining notes are on the crystal's structure and ground state.", "r²SCAN puts the magnetic metals Cr, Fe and Co too low in energy beside many of their compounds, so one that has been made can seem unstable, most of all where that element is among its competing phases.", "r²SCAN can give a metal moments that are too large, or that the real one lacks, and can choose the wrong order."], "caution": "The crystal's structure or ground state is in some doubt; see the notes after the results.", "structure": {"cell": {"a": 9.73, "b": 11.525, "c": 5.755}, "sites": [["La", "8j", 0.241, 0.3702, 0], ["Co", "4a", 0, 0, 0.25], ["Co", "8j", 0.114, 0.6337, 0], ["Si", "4b", 0.5, 0, 0.25], ["Si", "8g", 0, 0.2429, 0.25], ["Si", "8j", 0.1428, 0.1068, 0]], "relaxed_in": "r²SCAN", "starting_structure": "a calculated one from the Open Quantum Materials Database"}, "values": {"mean_charges_e": {"La": 1.46, "Co": -0.6, "Si": -0.23}, "charges_of_unlike_sites_e": {"Co1": -0.37, "Co2": -0.71, "Si1": -0.09, "Si2": -0.16, "Si3": -0.36}, "mean_basin_volumes_Å3": {"La": 19.4, "Co": 14.3, "Si": 15.9}}, "ground_state": {"method": "r²SCAN", "program": "our DFT code", "energy_above_hull_meV_per_atom": 40, "magnetic_order": "antiferromagnetic", "kind_of_order_is_decided_in_this_method": false}, "notes_on_the_results": {"notes": ["The remaining notes are on the crystal's structure and ground state.", "The crystal's relaxation began in space group C2/c with 20 atoms in the primitive cell, and ended within 0.03 Å of the higher symmetry of space group Ibam.", "The magnetic order is undecided, since the lowest states are too close to rank with confidence."]}, "run_times": {"this_property": ["Our DFT code, r²SCAN single point with Bader charges (40 atoms, 162 k-points, spin-polarised): 14 min on 16 vCPUs (AMD EPYC)."]}}